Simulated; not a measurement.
{"formula": "Cs3H2I3", "space_group": "P-1", "property": "spin–orbit splittings at the band edges", "method": {"name": "r²SCAN with spin–orbit coupling", "program": "dft", "known_error": "In our tests on 11 semiconductors with no atom heavier than tellurium, r²SCAN's split-off energies were typically 5% under the measured ones (in Carrier and Wei, arXiv:cond-mat/0403409), while its gaps are usually too narrow, and its spin splittings have had only one test against measurement (Sakano et al., arXiv:1205.3005)."}, "notes": ["The bands, and so the gap, were made self-consistent with spin–orbit coupling, with no atom moved.", "The crystal has an inversion, which with time reversal keeps every level twofold, so no band's spins are split.", "Coordinates of k are in the reciprocal axes of the conventional cell.", "The remaining notes are on the crystal's structure and ground state.", "The gap in r²SCAN+rVV10 is typically 20 to 30% too narrow, by our tests.", "With spin–orbit coupling a gap in r²SCAN+rVV10 is usually too narrow, so it needn't be nearer the real one than the gap without."], "structure": {"cell": {"a": 4.708, "b": 6.605, "c": 11.038, "alpha": 105.23, "beta": 103.68, "gamma": 96.31}, "sites": [["Cs", "1a", 0, 0, 0], ["Cs", "2i", 0.1585, 0.6756, 0.3056], ["H", "2i", 0.4848, 0.5443, 0.5256], ["I", "1e", 0.5, 0.5, 0], ["I", "2i", 0.2659, 0.8617, 0.6899]], "relaxed_in": "r²SCAN+rVV10", "starting_structure": "a calculated one from the Alexandria database"}, "values": {"r²SCAN_gap_without_the_coupling_eV": 4.49, "r²SCAN_gap_with_the_coupling_eV": 4.27, "valence_top_at": "zone-boundary point k = (0, 0, 0.5)", "conduction_bottom_at": "Γ", "valence_spin_splitting_meV": 0, "valence_spin_splitting_coefficient_α_eV_Å": 0, "conduction_spin_splitting_meV": 0, "conduction_spin_splitting_coefficient_α_eV_Å": 0}, "ground_state": {"method": "r²SCAN+rVV10", "program": "dft", "energy_above_hull_meV_per_atom": 49, "magnetic_order": "none"}, "notes_on_the_results": {"notes": ["Without the coupling, neither edge is a threefold level that lies clear of the other bands, so no split-off energy is given."]}, "run_times": {"this_property": ["r²SCAN single point, 2 runs (8 atoms): 11 s (32 k-points) and 52 s (120 k-points) on 4 vCPUs (Intel Xeon).", "r²SCAN single point with band energies (8 atoms, 32 k-points, bands at 101 k-points): 12 s on 16 vCPUs (Intel Xeon).", "r²SCAN single point with band energies (8 atoms, 32 k-points, bands at 29 k-points): 24 s on 4 vCPUs (Intel Xeon).", "r²SCAN+SOC single point with band energies (8 atoms, 32 k-points, with a search for the band edges over many further k-points): 14 s on 16 vCPUs (Intel Xeon).", "Together these used 13 vCPU-minutes."]}}